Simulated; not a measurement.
{"formula": "Ni5Si", "space_group": "Cm", "property": "orbital make-up of the electronic states", "method": {"name": "r²SCAN, with Löwdin's projections of the states", "program": "our DFT code", "known_error": "In our tests on 61 crystals, our DFT code and VASP agreed within 0.05 eV on a centre and 1 point on a share nine times in ten, but another choice of orbitals often changes a share by 10 to 60% of itself, and typically moves a centre by 0.1 eV, or by 0.3 for an early metal's d and 0.7 for a metal's p."}, "notes": ["Our DFT code projects the states on free atoms' orbitals, made orthogonal by Löwdin's method, and our own script averages over energy, so counts and shares are approximate.", "A shell's centre is the mean energy of the middle 80% of its filled states, over all its element's atoms, and its marks are the means around their 10% and 90% points. Its count includes its share of the bonds, so a formally empty shell has one too.", "Energies are from the Fermi level, and states are counted down to −12 eV, or −17 for Si 3p. A shell may have gaps between its marks, so its centre is a mean and needn't be a level. Weight in a distant band can pull a mark far out, and the centre too.", "Densities of states are of both spins, and are converged to about 5%, except beside narrow peaks and in dips. Those at the Fermi level are averaged over about 0.1 eV, so beside a steep edge they take in its tail.", "The rest of the states lies in shells that aren't named, such as most elements' outer s, or in no orbital, as between the atoms. Most metals' empty p shells aren't projected on, so their neighbours' counts and shares take in part of that weight.", "The remaining notes are on the crystal's structure and ground state.", "r²SCAN can give a metal moments that are too large, or that the real one lacks, and can choose the wrong order."], "caution": "The crystal's structure or ground state is in some doubt; see the notes after the results.", "structure": {"cell": {"a": 9.028, "b": 2.541, "c": 5.734, "beta": 106.6}, "sites": [["Ni", "2a", 0, 0, 0], ["Ni", "2a", 0.0346, 0, 0.5944], ["Ni", "2a", 0.3171, 0, 0.6771], ["Ni", "2a", 0.3625, 0, 0.245], ["Ni", "2a", 0.6574, 0, 0.34], ["Si", "2a", 0.7021, 0, 0.9244]], "relaxed_in": "r²SCAN", "starting_structure": "a calculated one from the Alexandria database"}, "values": {"filled_shells": {"Ni 3d": {"electrons_per_atom": 8.9, "centre_eV": -2.15, "lower_mark_eV": -4.2, "upper_mark_eV": -0.6}, "Si 3p": {"electrons_per_atom": 3.1, "centre_eV": -5.47, "lower_mark_eV": -9.0, "upper_mark_eV": -2.0}}, "states_at_the_fermi_level_per_eV_per_atom": 1.1, "mean_states_per_eV_per_atom_in_ranges_from_the_fermi_level": {"−1.5 to 0 eV": 1.8, "−0.3 to 0 eV": 1.14, "0 to 0.3 eV": 0.9, "0 to 1.5 eV": 0.5}, "shares_at_the_fermi_level_percent": {"Ni 3d": 91, "Si 3p": 3, "the rest": 6}, "states_at_the_fermi_level_per_eV_per_atom_of_its_element": {"Ni 3d": 1.2, "Si 3p": 0.22}}, "ground_state": {"method": "r²SCAN", "program": "our DFT code", "energy_above_hull_meV_per_atom": 108, "magnetic_order": "ferromagnetic", "kind_of_order_is_decided_in_this_method": false}, "notes_on_the_results": {"notes": ["Within 1.5 eV of the Fermi level the density of states, per eV and atom and averaged over about 0.1 eV, is highest (2.28) at −0.85 eV. Within 1.5 eV of the Fermi level it is lowest (0.27) at +1.40 eV.", "The remaining notes are on the crystal's structure and ground state.", "Another structure of this formula, one from Alexandria in space group Cmmm, lies 79 meV per atom below the crystal.", "The magnetic order is undecided, since the lowest states are too close to rank with confidence."]}, "run_times": {"this_property": ["Our DFT code, r²SCAN single point with density of states (6 atoms, 1,372 k-points, 8,748-point k-mesh for the density of states, spin-polarised): 2.7 min on 16 vCPUs (AMD EPYC)."]}}